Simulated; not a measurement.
{"formula": "TeO2", "space_group": "P4_12_12", "property": "the gap in a hybrid whose exact exchange follows the crystal's screening at every distance", "method": {"name": "a range-separated dielectric-dependent hybrid, starting from the crystal as relaxed in r²SCAN", "program": "dft", "run_in": "DD-RSH-CAM with spin–orbit coupling", "in_general": "DD-RSH-CAM (Chen et al., 2018, Phys. Rev. Materials 2, 073803) has full exact exchange at short range, and at long range a share 1/ε∞, by r²SCAN. Elements beyond Ni bring spin–orbit coupling, except beside some lanthanides. Zero-point motion is omitted. On 37 semiconductors without O or Cu, at measured cells, its mean error was 0.16 eV, and plain HSE06's 0.22. Many oxides' gaps are 0.5 to 1 eV too wide. The DFT code gives the permittivity, the screening and the levels. Our own scripts fit the range, and find the band edges, taking levels between the k-mesh's points from a like hybrid of shorter range."}, "notes": ["The DFT code calculated the crystal as relaxed in r²SCAN, with no atom moved, and made its orbitals self-consistent in the dielectric-dependent hybrid DD-RSH-CAM. Here its share of exact exchange falls from 100% at short range to 20.0% at long range, and the rest is PBE's. The share is half way down when two electrons are 0.36 Å apart."], "structure": {"cell": {"a": 4.845, "c": 7.7}, "sites": [["Te", "4a", 0.0299, 0.0299, 0], ["O", "8b", 0.1392, 0.2618, 0.1841]], "relaxed_in": "r²SCAN", "starting_structure": "a measured one from the Crystallography Open Database"}, "values": {"band_gap_by_DD-RSH-CAM_in_eV": 4.82, "excess_of_the_least_direct_gap_over_the_band_gap_by_DD-RSH-CAM_in_eV": 0.03, "electronic_permittivity_by_r²SCAN": 5.01, "inverse_range_of_the_screening_in_Å⁻¹": 1.32}, "notes_on_the_results": {"notes": ["The share at long range is the inverse of the electronic permittivity, which by perturbation theory in r²SCAN is 5.01, the mean of the principal values 4.80, 4.80 and 5.44.", "The inverse range, μ = 1.32 Å⁻¹, is fitted to the screening, as calculated at 754 wavevectors in the random-phase approximation on r²SCAN's bands.", "Band gap in DD-RSH-CAM, with spin–orbit coupling: 4.82 eV, indirect, from a point near k = (0.33, 0, 0) to a point near k = (0.25, 0.25, 0). The least direct gap is 4.85 eV, at a point near k = (0.24, 0.24, 0). Without the coupling the band gap is 4.90 eV. Here k is in the reciprocal axes of the conventional cell."]}, "run_times": {"this_calculation": ["r²SCAN DFPT permittivity and Born charges with their ground state (12 atoms, 75 k-points, 144-point k-mesh for the field's response in a reduced basis): 63 s on 16 vCPUs (Intel Xeon).", "RPA@r²SCAN dielectric matrix at one q-point with its ground state (12 atoms, 4 k-points, 754 empty bands, 150 eV screening cutoff): 11 s on 16 vCPUs (AMD EPYC).", "DD-RSH-CAM single point (12 atoms, 32 k-points): 16 s on 16 vCPUs (AMD EPYC).", "DD-RSH-CAM's screened stand-in single point with band energies (12 atoms, 32 k-points, bands at 2 k-points): 28 s on 16 vCPUs (AMD EPYC).", "r²SCAN+SOC single point with band energies (12 atoms, 36 k-points, with a search for the band edges over many further k-points): 2.0 min on 16 vCPUs (AMD EPYC).", "DD-RSH-CAM+SOC single point (12 atoms, 32 k-points): 3.1 min on 16 vCPUs (Intel Xeon).", "DD-RSH-CAM's screened stand-in+SOC single point with band energies (12 atoms, 32 k-points, bands at 3 k-points): 4.2 min on 16 vCPUs (Intel Xeon).", "Together these used 3.0 vCPU-hours."]}}